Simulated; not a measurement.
{"formula": "SrCaIr2", "space_group": "Amm2", "property": "Mössbauer parameters", "of": {"nucleus": "193Ir"}, "method": {"name": "r²SCAN", "program": "dft", "known_error": "These runs use's own PAW data, which differ from the ground state's."}, "notes": ["Spin–orbit coupling is left out, which can move the gradients at and beside Ir. In our tests it moved some heavy elements' by next to nothing, and Bi's in Bi₂Se₃ by over half."], "values": {"sites": {"Ir1": {"isomer_shift_mm_per_s": 2.76, "quadrupole_splitting_mm_per_s": -0.18, "Vzz_1e21_V_per_m2": -1.05, "asymmetry": 0.75, "Vzz_axis": "along a"}, "Ir2": {"isomer_shift_mm_per_s": 2.6, "quadrupole_splitting_mm_per_s": -1.6, "Vzz_1e21_V_per_m2": -9.44, "asymmetry": 0.78, "Vzz_axis": "along c"}}, "mean_isomer_shift_mm_per_s": 2.68}, "structure": {"cell": {"a": 4.501, "b": 4.659, "c": 10.048}, "sites": [["Sr", "2a", 0, 0, 0], ["Ca", "2b", 0.5, 0, 0.2907], ["Ir", "2a", 0, 0, 0.6919], ["Ir", "2b", 0.5, 0, 0.6128]], "relaxed_in": "r²SCAN", "starting_structure": "a calculated one from the Alexandria database"}, "ground_state": {"method": "r²SCAN", "program": "dft", "energy_above_hull_meV_per_atom": 72, "magnetic_order": "none"}, "notes_on_the_results": {"notes": ["The parameters are for atoms at rest. Velocities are for the γ ray of 73 keV. The splitting has the sign of eQVzz, for the ground level's tabulated quadrupole moment Q of +751 mb (Stone, IAEA, INDC(NDS)-0833, 2021). A site's number counts its element's sites in the structure's order.", "By Löwdin's projections in the DFT code, Ir1's d orbitals hold 8.04 electrons, and dxy + dx²−y² − (dxz + dyz)/2 − dz² is +0.54, with z along the axis of Vzz; Ir2's d orbitals hold 8.05 electrons, and dxy + dx²−y² − (dxz + dyz)/2 − dz² is −0.34, with z along the axis of Vzz. These counts move charge from anions to cations, so they compare only between sites with like neighbours, and to about 0.03 electron. A positive imbalance makes Vzz more positive, but uneven p orbitals, which aren't counted, often outweigh it.", "The isomer shift is against Ir metal, from the density at the nucleus by a straight line that is fitted to the measured shifts of 7 sites. So few sites make the known error itself unsure, and five of them are complex ions, which we calculated in salts of our own choice."]}, "run_times": {"this_property": ["r²SCAN single point with electric field gradients (4 atoms, 9,438 k-points): 2.3 min on 4 vCPUs (Intel Xeon).", "r²SCAN single point with electric field gradients on a coarser k-mesh as a check (4 atoms, 3,744 k-points): 92 s on 4 vCPUs (Intel Xeon).", "r²SCAN single point (4 atoms, 2,000 k-points): 50 s on 4 vCPUs (AMD EPYC).", "Together these used 19 vCPU-minutes."]}}